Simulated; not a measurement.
{"formula": "Na2ZnSn2S6", "space_group": "Fdd2", "property": "an insulator's optical gap, which is its quasiparticle gap less the exciton's binding", "method": {"name": "G₀W₀ with the Bethe–Salpeter equation, starting from the crystal as relaxed in r²SCAN+rVV10", "program": "dft", "as_run": ["Optical gap by G₀W₀ and the Bethe–Salpeter equation, in the DFT code, from r²SCAN's states on its structure from r²SCAN+rVV10. Spin–orbit coupling, phonons and the ions' screening are left out."], "by_quantity": ["optical gap: G₀W₀ and the Bethe–Salpeter equation, for the lowest exciton, which may be dark or indirect"], "in_general": "The lowest singlet exciton's binding energy is taken off G₀W₀'s gap from r²SCAN, which copper can make 1 eV too low. Spin–orbit coupling, phonons and the ions' screening are left out. The result missed 45 measured optical gaps above 3 eV by 0.4 eV on average, against HSE06's 0.8. It was 0.3 eV too high in d⁰ and f⁰ oxides under 5 eV, probably partly because our basis is incomplete, and averaged 0.3 too low above 5 eV. The DFT code calculates the quasiparticle levels and solves the equation. Our own scripts extrapolate both in k-points and basis, subtract the binding from the gap, and use the Wannier–Mott formula for an exciton that is too wide.", "caveats": ["No parameter was fitted to measurement, but r²SCAN is G₀W₀'s usual start here because it came nearest to measured gaps in tests, which may have included this crystal."]}, "notes": ["Optical gap by G₀W₀ and the Bethe–Salpeter equation, in the DFT code, from r²SCAN's states on its structure from r²SCAN+rVV10. Spin–orbit coupling, phonons and the ions' screening are left out."], "caution": "Some of these results are doubtful; see the notes after them.", "values": {"optical_gap_by_G₀W₀_and_the_Bethe–Salpeter_equation_in_eV": 3.16, "energy_of_the_lowest_direct_exciton_by_G₀W₀_and_the_Bethe–Salpeter_equation_in_eV": 3.16, "excess_of_the_least_direct_gap_over_the_band_gap_by_G₀W₀_before_the_exciton_in_eV": 0, "binding_energy_of_the_exciton_that_the_optical_gap_counts_in_eV": 0.25, "band_gap_by_G₀W₀_before_the_exciton_in_eV": 3.41, "is_found_to_have_a_dark_or_weak_lowest_exciton_with_no_bright_line_within_0.4_eV_(counted_as_no_if_its_brightness_isn't_calculated)": false}, "structure": {"cell": {"a": 13.008, "b": 23.448, "c": 7.241}, "sites": [["Na", "16b", 0.0785, 0.2005, 0], ["Zn", "8a", 0, 0, 0.2376], ["Sn", "16b", 0.1225, 0.1111, 0.5143], ["S", "16b", 0.0372, 0.4208, 0.5545], ["S", "16b", 0.0547, 0.3629, 0.0762], ["S", "16b", 0.1044, 0.2648, 0.6724]], "relaxed_in": "r²SCAN+rVV10", "starting_structure": "a measured one from the Crystallography Open Database"}, "notes_on_the_results": {"notes": ["Band gap by G₀W₀: 3.41 eV, direct, at Γ. Other k-points, in another valley or along a flat band, lie so near an edge in energy that whether the gap is direct is too close to tell. Taken at face value, the valence band is 0.03 eV lower at the zone-boundary point k = (0, 1, 0) than at Γ. Here k is in the reciprocal axes of the conventional cell.", "On r²SCAN's bands, all moved by one shift, the equation binds the lowest singlet exciton by 0.26 eV below the least direct gap, with an electronic permittivity of 4.14 in the random-phase approximation, after numerical corrections to the 0.30 and 0.26 eV that meshes of 75 and 192 k-points give. On G₀W₀'s own levels, by a run on a coarse mesh, that becomes 0.25 eV.", "The lowest singlet is bright.", "Optical gap: 3.16 eV, with a numerical error of about 0.06 eV.", "Spin–orbit coupling changes r²SCAN's gap by under 0.02 eV, which isn't included."], "on_the_method": {"uncertainty_of_the_calculation": {"optical gap": "0.06 eV"}}}, "run_times": {"this_calculation": ["G₀W₀@r²SCAN quasiparticle energies with their ground state, 4 runs (22 atoms): from 37 s (3 k-points, 1,467 bands, 105 eV screening cutoff) to 95 s (3 k-points, 2,775 bands, 165 eV screening cutoff) on 16 vCPUs, summing to 4.4 min.", "G₀W₀@r²SCAN quasiparticle energies with their ground state (22 atoms, 3 k-points, 1,348 bands, 100 eV screening cutoff): 52 s on 4 vCPUs (AMD EPYC).", "G₀W₀@r²SCAN quasiparticle energies with their ground state (22 atoms, 3 k-points, 5,374 bands, 260 eV screening cutoff): 6.3 min on 60 vCPUs (AMD EPYC).", "r²SCAN+rVV10 single point with band energies (22 atoms, 20 k-points, bands at 3 k-points): 15 s on 4 vCPUs (AMD EPYC).", "r²SCAN single point (22 atoms, 20 k-points): 13 s on 4 vCPUs (AMD EPYC).", "r²SCAN single point (22 atoms, 75 k-points): 10 s on 16 vCPUs (AMD EPYC).", "r²SCAN single point with band energies, 3 runs (22 atoms): from 9 s (20 k-points, bands at 27 k-points) to 35 s (75 k-points, bands at 53 k-points) on 16 vCPUs (AMD EPYC), summing to 54 s.", "r²SCAN single point with band energies, 3 runs (22 atoms, 20 k-points): from 12 s (bands at 1 k-point) to 18 s (bands at 8 k-points) on 4 vCPUs (AMD EPYC), summing to 46 s.", "r²SCAN DFPT permittivity and Born charges with their ground state (22 atoms, 48 k-points, 320-point k-mesh for the field's response in a reduced basis): 11 min on 16 vCPUs (AMD EPYC).", "BSE@r²SCAN singlet and triplet excitons with their ground state and RPA screening, 6 runs (22 atoms): from 52 s (12 k-points, 15 valence and 4 conduction bands, 443 empty bands in the screening, 50 eV screening cutoff) to 22 min (75 k-points, 15 valence and 4 conduction bands, 443 empty bands in the screening, 50 eV screening cutoff) on 16 vCPUs, summing to 42 min.", "BSE@r²SCAN singlet and triplet excitons with their ground state and RPA screening (22 atoms, 192 k-points, 15 valence and 4 conduction bands, 443 empty bands in the screening, 50 eV screening cutoff): 56 min on 60 vCPUs (Intel Xeon).", "BSE@G₀W₀@r²SCAN singlet exciton with its quasiparticle energies and ground state (22 atoms, 12 k-points, 15 valence and 4 conduction bands, 1,254 empty bands in the screening, 100 eV screening cutoff): 16 min on 16 vCPUs (AMD EPYC).", "r²SCAN+SOC single point with band energies (22 atoms, 20 k-points, with a search for the band edges over many further k-points): 54 s on 16 vCPUs (AMD EPYC).", "Together these used 83 vCPU-hours."]}}